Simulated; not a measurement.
{"formula": "Na3CrSiO4(CO3)", "space_group": "P2_1/m", "property": "band gap", "method": {"name": "HSE06, without phonons or spin–orbit coupling", "program": "dft", "known_error": "In our tests on 44 magnetic insulators of 3d metals, HSE06 missed the measured gap, mostly an edge of absorption, by 0.7 eV on average, and was usually too wide."}, "notes": ["Whether the gap is direct is judged in the zone of the magnetic cell, which is twice as large as the crystal's primitive cell and folds its bands.", "Excitations within a partly filled d shell can absorb light far below this gap.", "The remaining notes are on the crystal's structure and ground state.", "r²SCAN+U can choose the wrong magnetic order, or give one to a crystal that really has none."], "values": {"band_gap_eV": 4.96, "gap_type": "indirect, but nearly direct", "least_direct_gap_eV": 4.98, "sizes_of_the_largest_moments_within_atomic_spheres_μB": {"Cr": 2.41}}, "structure": {"cell": {"a": 5.162, "b": 6.544, "c": 8.801, "beta": 91.79}, "sites": [["Na", "2e", 0.2227, 0.25, 0.0886], ["Na", "4f", 0.2614, 0.5156, 0.7213], ["Cr", "2e", 0.7853, 0.25, 0.6602], ["Si", "2e", 0.2827, 0.25, 0.4214], ["C", "2e", 0.7132, 0.25, 0.9391], ["O", "2e", 0.1244, 0.25, 0.5771], ["O", "2e", 0.5181, 0.25, 0.8428], ["O", "2e", 0.5937, 0.25, 0.466], ["O", "2e", 0.6843, 0.25, 0.0817], ["O", "2e", 0.9408, 0.25, 0.8813], ["O", "4f", 0.2161, 0.0525, 0.3133]], "relaxed_in": "r²SCAN+U (U = 1 eV on Cr)", "starting_structure": "a calculated one from the Materials Project"}, "ground_state": {"method": "r²SCAN+U", "program": "dft", "energy_above_hull_meV_per_atom": 16, "band_gap_eV": 3.4, "magnetic_order": "antiferromagnetic"}, "run_times": {"this_property": ["HSE06 single point with band energies (52 atoms, 12 k-points, bands at 4 k-points, spin-polarised): 87 s on 32 vCPUs (Intel Xeon)."]}}